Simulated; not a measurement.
{"formula": "Cs2NaLiSe2", "space_group": "Ibam", "property": "orbital make-up of the electronic states", "method": {"name": "r²SCAN+rVV10, with Löwdin's projections of the states", "program": "our DFT code", "known_error": "In our tests on 61 crystals, our DFT code and VASP agreed within 0.05 eV on a centre and 1 point on a share nine times in ten, but another choice of orbitals often changes a share by 10 to 60% of itself, and typically moves a centre by 0.1 eV, or by 0.3 for an early metal's d and 0.7 for a metal's p."}, "notes": ["Our DFT code projects the states on free atoms' orbitals, made orthogonal by Löwdin's method, and our own script averages over energy, so counts and shares are approximate.", "A shell's centre is the mean energy of the middle 80% of its filled states, over all its element's atoms, and its marks are the means around their 10% and 90% points. Its count includes its share of the bonds, so a formally empty shell has one too.", "Energies are from the valence-band top, and states are counted down to −17 eV. A shell may have gaps between its marks, so its centre is a mean and needn't be a level. Weight in a distant band can pull a mark far out, and the centre too.", "The shares of the highest filled and the lowest empty state are means over any states that are degenerate with them. Those within 0.3 eV can differ, since a flatter band nearby can outweigh that state.", "The empty d shell of Cs isn't projected on, so the other atoms' shares take in part of that weight.", "These states are calculated without spin–orbit coupling, which would split Cs 5p and Se 4p.", "The remaining notes are on the crystal's structure and ground state.", "The gap in r²SCAN+rVV10 is typically 20 to 30% too narrow, by our tests."], "caution": "Some of these results are doubtful; see the notes after them.", "values": {"filled_shells": {"Cs 5p": {"electrons_per_atom": 5.9, "centre_eV": -8.43, "lower_mark_eV": -8.8, "upper_mark_eV": -8.2}, "Se 4p": {"electrons_per_atom": 5.4, "centre_eV": -0.76, "lower_mark_eV": -1.5, "upper_mark_eV": -0.2}}, "shares_within_0.3_eV_of_the_valence_band_top_percent": {"Se 4p": 95, "the rest": 5}, "shares_within_0.3_eV_of_the_conduction_band_bottom_percent": {"Se 4p": 1, "the rest": 99}, "shares_of_the_highest_filled_state_percent": {"Se 4p": 97, "the rest": 3}, "shares_of_the_lowest_empty_state_percent": {"the rest": 100}}, "structure": {"cell": {"a": 6.83, "b": 15.809, "c": 6.791}, "sites": [["Cs", "8j", 0.2535, 0.3261, 0], ["Na", "4a", 0, 0, 0.25], ["Li", "4b", 0.5, 0, 0.25], ["Se", "8j", 0.2297, 0.5905, 0]], "relaxed_in": "r²SCAN+rVV10", "starting_structure": "a calculated one from the Alexandria database"}, "ground_state": {"method": "r²SCAN+rVV10", "program": "our DFT code", "energy_above_hull_meV_per_atom": 9, "magnetic_order": "none"}, "notes_on_the_results": {"notes": ["The highest energy at which Cs 5p holds most of the states is −8.08 eV, and the next band begins 6.40 eV above that.", "The rest of the states lies in shells that aren't named, such as most elements' outer s, or in no orbital, as between the atoms. At the conduction-band bottom it is so large that the named shells are a poor description. Most metals' empty p shells aren't projected on, so their neighbours' counts and shares take in part of that weight."]}, "run_times": {"this_property": ["Our DFT code, r²SCAN+rVV10 single point with density of states (12 atoms, 4×4×4 k-mesh, 9×9×9 k-mesh for the density of states): 16 s on 16 vCPUs (AMD EPYC)."]}}